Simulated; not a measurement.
{"formula": "Pa2H4Te3", "space_group": "C2/m", "property": "spin–orbit splittings at the band edges", "method": {"name": "r²SCAN with spin–orbit coupling", "program": "dft", "known_error": "In our tests on 11 semiconductors with no atom heavier than tellurium, r²SCAN's split-off energies were typically 5% under the measured ones (in Carrier and Wei, arXiv:cond-mat/0403409), while its gaps are usually too narrow, and its spin splittings have had only one test against measurement (Sakano et al., arXiv:1205.3005)."}, "notes": ["The bands, and so the gap, were made self-consistent with spin–orbit coupling, with no atom moved.", "The crystal has an inversion, which with time reversal keeps every level twofold, so no band's spins are split.", "Coordinates of k are in the reciprocal axes of the conventional cell.", "The remaining notes are on the crystal's structure and ground state.", "Few compounds of Pa have been made, so a missing competing phase is likelier than usual.", "With spin–orbit coupling a gap in r²SCAN is usually too narrow, so it needn't be nearer the real one than the gap without."], "caution": "The crystal's structure or ground state is in some doubt; see the notes after the results.", "structure": {"cell": {"a": 9.971, "b": 3.854, "c": 8.027, "beta": 98.65}, "sites": [["Pa", "4i", 0.3109, 0, 0.2111], ["H", "4i", 0.1182, 0, 0.6986], ["H", "4i", 0.2657, 0, 0.9289], ["Te", "2a", 0, 0, 0], ["Te", "4i", 0.3789, 0, 0.6216]], "relaxed_in": "r²SCAN", "starting_structure": "a calculated one from the Alexandria database"}, "values": {"r²SCAN_gap_without_the_coupling_eV": 0.67, "r²SCAN_gap_with_the_coupling_eV": 0.47, "valence_top_at": "near k = (0.69, 0, −0.43)", "conduction_bottom_at": "Γ", "valence_spin_splitting_meV": 0, "valence_spin_splitting_coefficient_α_eV_Å": 0, "conduction_spin_splitting_meV": 0, "conduction_spin_splitting_coefficient_α_eV_Å": 0}, "ground_state": {"method": "r²SCAN", "program": "dft", "energy_above_hull_meV_per_atom": 78, "magnetic_order": "none"}, "notes_on_the_results": {"notes": ["Without the coupling, neither edge is a threefold level that lies clear of the other bands, so no split-off energy is given.", "The remaining notes are on the crystal's structure and ground state.", "Without spin–orbit coupling, a narrow gap in r²SCAN of a compound of Sb, Te, Hg or Tl can be too wide as well as too narrow."]}, "run_times": {"this_property": ["r²SCAN+SOC single point with band energies (9 atoms, 98 k-points, with a search for the band edges over many further k-points): 20 s on 16 vCPUs (Intel Xeon)."]}}